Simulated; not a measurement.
{"formula": "Ba4IrBr4", "space_group": "C2/m", "property": "orbital make-up of the electronic states", "method": {"name": "r²SCAN+rVV10, with Löwdin's projections of the states", "program": "our DFT code", "known_error": "In our tests on 61 crystals, our DFT code and VASP agreed within 0.05 eV on a centre and 1 point on a share nine times in ten, but another choice of orbitals often changes a share by 10 to 60% of itself, and typically moves a centre by 0.1 eV, or by 0.3 for an early metal's d and 0.7 for a metal's p."}, "notes": ["Our DFT code projects the states on free atoms' orbitals, made orthogonal by Löwdin's method, and our own script averages over energy, so counts and shares are approximate.", "A shell's centre is the mean energy of the middle 80% of its filled states, over all its element's atoms, and its marks are the means around their 10% and 90% points. Its count includes its share of the bonds, so a formally empty shell has one too.", "Energies are from the Fermi level, and states are counted down to −12 eV, or −17 for Ba 5p and Br 4p. A shell may have gaps between its marks, so its centre is a mean and needn't be a level. Weight in a distant band can pull a mark far out, and the centre too.", "Densities of states are of both spins, and are converged to about 5%, except beside narrow peaks and in dips. Those at the Fermi level are averaged over about 0.1 eV, so beside a steep edge they take in its tail.", "The rest of the states lies in shells that aren't named, such as most elements' outer s, or in no orbital, as between the atoms. Most metals' empty p shells aren't projected on, so their neighbours' counts and shares take in part of that weight.", "The empty d shell of Ba is projected on for the shares, and not for the counts.", "The d shell of Ba is wide enough to take in part of the neighbours' states, so its weight at the Fermi level can be too high.", "These states are calculated without spin–orbit coupling, which would split Ba 5p, Br 4p and Ir 5d."], "caution": "The crystal's structure or ground state is in some doubt; see the notes after the results.", "values": {"filled_shells": {"Ba 5p": {"electrons_per_atom": 5.9, "centre_eV": -14.5, "lower_mark_eV": -14.7, "upper_mark_eV": -14.3}, "Ir 5d": {"electrons_per_atom": 8.9, "centre_eV": -2.02, "lower_mark_eV": -2.3, "upper_mark_eV": -1.7}, "Br 4p": {"electrons_per_atom": 5.8, "centre_eV": -5.33, "lower_mark_eV": -6.0, "upper_mark_eV": -4.6}}, "states_at_the_fermi_level_per_eV_per_atom": 0.37, "mean_states_per_eV_per_atom_in_ranges_from_the_fermi_level": {"−1.5 to 0 eV": 0.086, "−0.3 to 0 eV": 0.36, "0 to 0.3 eV": 0.34, "0 to 1.5 eV": 0.52}, "shares_at_the_fermi_level_percent": {"Ba 5d": 69, "Br 4p": 4, "Ir 5d": 2, "the rest": 25}, "states_at_the_fermi_level_per_eV_per_atom_of_its_element": {"Ba 5d": 0.58, "Ir 5d": 0.06, "Br 4p": 0.031}}, "structure": {"cell": {"a": 16.222, "b": 4.721, "c": 9.038, "beta": 111.29}, "sites": [["Ba", "4i", 0.1597, 0, 0.2723], ["Ba", "4i", 0.4229, 0, 0.1569], ["Ir", "2a", 0, 0, 0], ["Br", "4i", 0.2347, 0, 0.8293], ["Br", "4i", 0.3872, 0, 0.5227]], "relaxed_in": "r²SCAN+rVV10", "starting_structure": "a calculated one from the Alexandria database"}, "ground_state": {"method": "r²SCAN+rVV10", "program": "our DFT code", "energy_above_hull_meV_per_atom": 22, "magnetic_order": "none"}, "notes_on_the_results": {"notes": ["Within 1.5 eV of the Fermi level the density of states, per eV and atom and averaged over about 0.1 eV, is highest (0.97) at +0.90 eV. It stays above half of that from +0.58 to +1.08 eV. Unaveraged, it is under 0.002, as in a gap or a very light band, from about −1.43 to −0.38 eV.", "The remaining notes are on the crystal's structure and ground state.", "The crystal's relaxation moved far from the starting structure."]}, "run_times": {"this_property": ["Our DFT code, r²SCAN+rVV10 single point with density of states, 2 runs (9 atoms, 320 k-points, 1,800-point k-mesh for the density of states): 81 s to 1.8 min each on 16 vCPUs (Intel Xeon).", "Of these, the runs added for the analysis of the shells (methods run: r²SCAN+rVV10) used 22 vCPU-minutes.", "Of these, the runs added for the analysis of the Fermi level (methods run: r²SCAN+rVV10) used 29 vCPU-minutes.", "A calculation may also rest on runs that weren't added for it."]}}